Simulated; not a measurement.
{"material": "V₂AlC on InGaP₂(001)", "family": "metallic compounds on III–V and II–VI semiconductors", "design": {"semiconductor": "InGaP2", "face": "(001)", "contact": "V2AlC"}, "name": "V₂AlC on InGaP₂(001)", "semiconductor": "InGaP2", "semiconductor_face": "(001)", "contact": "V2AlC", "contact_structure": "MAX phase", "contact_space_group": "P6_3/mmc", "spin": "none, so any magnetic order is left out", "terminating_element": null, "segregated_element": null, "method": "Periodic cells of alternating semiconductor and contact, each with two interfaces and its own orientation of the contact, which takes the strain. The learned potential PET-MAD chose each cell's endings and arrangement. Our DFT code then relaxed all but the semiconductor's middle in r²SCAN (PAW, 480 eV). A barrier joins r²SCAN's Fermi level to the bulk's HSE06 band edges through the electrostatic potential in that middle, with spin–orbit coupling in the valence edge. It and the interface energy are means of the cell's two interfaces. The interface energy is against the bulk semiconductor and the strained contact, whose strain energy is the learned potential's, at the chemical potentials given, which are in the middle of any range that is left free, and against the pure element for any added atoms. That with no reservoir has each cell at the potentials that favour it least, of those that the two crystals allow with the difference between the two mixed elements held as given. A relaxation has settled once its forces are under 0.12 eV/Å and the next step promises under 0.03 eV, or once they are under 0.35 eV/Å and two steps have gained under 0.03 eV.", "check_against_measurements": {"summary": "This method failed its comparison with measurements on such contacts. Against 47 published barriers of cleanly laid contacts on III–V crystals, nearly all pure metals and two on an antimony-covered face, it was 0.30 eV off (root mean square), and 0.19 eV too low on average. The difference between two contacts on one crystal was 0.22 eV off, which is worse than the 0.17 eV of predicting none, though the difference between two semiconductors under one metal did beat that. These compounds, the ordered alloys and interface energies are unchecked. So these values are this method's, and aren't known to be a real contact's.", "properties": {}}, "notes": ["with one cell, the barrier is that of the arrangement found, and another search could give a different one", "every interface is clean and at 0 K; the search lets the outer 3 to 4 Å of each crystal mix, which for a reactive metal can take up most or all of the contact, as that may be only 11 Å thick", "the search is short and can miss the lowest arrangement, and the barriers have no image lowering or band bending", "the k-mesh is shifted to leave out the zone's centre, so states at a band's very edge aren't sampled; a negative barrier means that the Fermi level lies in the band, and its size is rough", "VASP supplied the band edges' small steps from the k-mesh to the true extrema, and the spin–orbit shift", "the two mixed elements' chemical potentials differ as the energies of formation of InP and GaP do, or as nearly as the contact allows", "InGaP₂ is an ordered crystal, which stands for the alloy with equal parts"], "caution": "Some of these results are doubtful; see the notes after them.", "electron_barrier_eV": 0.81, "hole_barrier_eV": 0.93, "hse06_band_gap_eV": 1.73, "interface_energy_J_per_m2": 0.45, "interface_energy_with_no_reservoir_J_per_m2": 1.45, "values_are": "means over the cells", "cells_without_a_result": 0, "barrier_standard_error_eV": 0.22, "barrier_standard_error_is": "from the difference between a cell's two interfaces", "chemical_potentials_against_the_elements_eV": {"In": -0.35, "Ga": -0.64, "P": -0.35, "V": -0.41, "Al": -0.82, "C": -0.82}, "cells": [{"contact_face": "(0001)", "contact_strains_percent": [3.8, -0.1], "area_angstrom2": 112.1, "formula": "C45Al31Ga28In28P63V90", "electron_barrier_eV": 0.81, "hole_barrier_eV": 0.93, "interface_energy_J_per_m2": 0.45, "rough_electron_barriers_at_the_semiconductors_upper_and_lower_faces_from_the_field_in_its_middle_eV": [0.59, 1.03], "k_mesh": [4, 2, 1], "largest_force_eV_per_angstrom": 0.037, "relaxation_settled": true, "thickest_mixed_layer_angstrom": 0.4, "contact_atoms": 166, "contact_atoms_over_3.6_angstrom_from_the_semiconductors": 108, "structure_from_the_learned_potential": {"lattice_angstrom": [[4.002, 8.004, 0.0], [-12.006, 4.002, 0.0], [4.715, -4.109, 41.308]], "species": ["V", "V", "V", "V", "V", "V", "V", "V", "V", "V", "V", "V", "V", "V", "V", "C", "C", "C", "C", "C", "C", "C", "C", "C", "C", "C", "C", "C", "C", "C", "V", "V", "V", "V", "V", "V", "V", "V", "V", "V", "V", "V", "V", "V", "V", "P", "P", "P", "P", "P", "P", "P", "In", "In", "In", "In", "In", "In", "In", "P", "P", "P", "P", "P", "P", "P", "Ga", "Ga", "Ga", "Ga", "Ga", "Ga", "Ga", "P", "P", "P", "P", "P", "P", "P", "In", "In", "In", "In", "In", "In", "In", "P", "P", "P", "P", "P", "P", "P", "Ga", "Ga", "Ga", "Ga", "Ga", "Ga", "Ga", "P", "P", "P", "P", "P", "P", "P", "In", "In", "In", "In", "In", "In", "In", "P", "P", "P", "P", "P", "P", "P", "Ga", "Ga", "Ga", "Ga", "Ga", "Ga", "Ga", "P", "P", "P", "P", "P", "P", "P", "In", "In", "In", "In", "In", "In", "In", "P", "P", "P", "P", "P", "P", "P", "Ga", "Ga", "Ga", "Ga", "Ga", "Ga", "Ga", "Al", "P", "P", "P", "P", "P", "P", "P", "V", "V", "V", "V", "V", "V", "V", "V", "V", "V", "V", "V", "V", "V", "V", "C", "C", "C", "C", "C", "C", "C", "C", "C", "C", "C", "C", "C", "C", "C", "V", "V", "V", "V", "V", "V", "V", "V", "V", "V", "V", "V", "V", "V", "V", "Al", "Al", "Al", "Al", "Al", "Al", "Al", "Al", "Al", "Al", "Al", "Al", "Al", "Al", "Al", "V", "V", "V", "V", "V", "V", "V", "V", "V", "V", "V", "V", "V", "V", "V", "C", "C", "C", "C", "C", "C", "C", "C", "C", "C", "C", "C", "C", "C", "C", "V", "V", "V", "V", "V", "V", "V", "V", "V", "V", "V", "V", "V", "V", "V", "Al", "Al", "Al", "Al", "Al", "Al", "Al", "Al", "Al", "Al", "Al", "Al", "Al", "Al", "Al"], "cartesian_positions_angstrom": [[-5.542, 9.494, -15.195], [-2.347, 4.708, -15.182], [-0.698, 2.269, -15.184], [-2.597, 9.747, -15.17], [-11.147, 3.855, -15.174], [-9.788, 6.544, -15.168], [-3.666, 2.013, -15.163], [-8.191, 4.113, -15.166], [-6.894, 6.788, -15.164], [-5.288, 4.406, -15.16], [-3.921, 7.051, -15.16], [-0.972, 7.337, -15.152], [-8.511, 9.222, -15.134], [1.93, 7.593, -15.134], [0.635, 4.982, -15.12], [-2.237, 3.015, -14.148], [-5.459, 7.783, -14.149], [-5.186, 2.731, -14.078], [-9.723, 4.828, -14.077], [-2.522, 8.021, -14.072], [0.731, 3.258, -14.072], [-7.059, 10.173, -14.063], [-4.118, 10.42, -14.062], [-0.653, 0.601, -14.056], [-6.791, 5.114, -14.041], [-8.405, 7.514, -14.041], [-3.866, 5.394, -14.032], [-0.892, 5.665, -14.028], [0.422, 8.354, -14.024], [2.023, 5.919, -13.969], [-0.829, 3.929, -13.06], [-6.941, 8.464, -13.052], [-1.18, 9.023, -13.004], [-4.072, 8.713, -13.001], [-3.764, 3.73, -12.978], [-11.205, 5.546, -12.98], [-2.154, 1.361, -12.979], [-5.631, 11.17, -12.97], [-8.342, 5.765, -12.973], [-8.546, 10.974, -12.93], [-6.705, 3.431, -12.921], [-2.36, 6.343, -12.927], [-5.389, 6.101, -12.926], [-9.895, 8.185, -12.881], [0.54, 6.744, -12.867], [-8.281, 4.161, -11.273], [-5.222, 4.354, -11.255], [-1.125, 7.521, -11.255], [-11.179, 3.928, -11.247], [-2.133, 3.946, -11.21], [1.968, 7.828, -11.208], [-5.546, 8.243, -11.205], [-10.028, 6.439, -10.402], [-2.147, 9.982, -10.336], [1.978, 5.456, -10.158], [-5.968, 6.225, -9.68], [-2.035, 1.91, -9.635], [-2.009, 5.873, -9.549], [-6.051, 10.214, -9.618], [-8.146, 6.096, -8.444], [-4.209, 1.971, -8.41], [0.148, 2.022, -8.414], [-3.883, 10.062, -8.356], [-8.175, 9.96, -8.329], [0.147, 5.896, -8.302], [-4.018, 6.058, -8.126], [-7.993, 4.086, -7.089], [-8.029, 8.004, -7.014], [-4.043, 3.934, -7.001], [-3.964, 8.105, -6.943], [-0.002, 0.011, -7.082], [0.02, 3.936, -6.995], [0.022, 7.985, -7.076], [-9.995, 3.995, -5.758], [-10.002, 7.986, -5.679], [-6.037, 4.014, -5.712], [-6.008, 8.018, -5.713], [2.012, 8.024, -5.739], [-2.013, 3.979, -5.722], [-1.948, 8.006, -5.7], [-6.003, 10.005, -4.164], [-10.005, 6.003, -4.164], [-6.003, 2.001, -4.164], [-6.003, 6.003, -4.164], [2.001, 6.003, -4.164], [-2.001, 2.001, -4.164], [-2.001, 6.003, -4.164], [-4.002, 10.005, -2.616], [-8.004, 6.003, -2.616], [-4.002, 2.001, -2.616], [-4.002, 6.003, -2.616], [-8.004, 10.005, -2.616], [0.0, 2.001, -2.616], [0.0, 6.003, -2.616], [-8.004, 4.002, -1.308], [-8.004, 8.004, -1.308], [-4.002, 4.002, -1.308], [-4.002, 8.004, -1.308], [0.0, 0.0, -1.308], [0.0, 4.002, -1.308], [0.0, 8.004, -1.308], [-10.005, 4.002, 0.0], [-10.005, 8.004, 0.0], [-6.003, 4.002, 0.0], [-6.003, 8.004, 0.0], [2.001, 8.004, 0.0], [-2.001, 4.002, 0.0], [-2.001, 8.004, 0.0], [-6.003, 10.005, 1.549], [-10.005, 6.003, 1.549], [-6.003, 2.001, 1.549], [-6.003, 6.003, 1.549], [2.001, 6.003, 1.549], [-2.001, 2.001, 1.549], [-2.001, 6.003, 1.549], [-4.002, 10.005, 3.098], [-8.004, 6.003, 3.098], [-4.002, 2.001, 3.098], [-4.002, 6.003, 3.098], [-8.004, 10.005, 3.098], [0.0, 2.001, 3.098], [0.0, 6.003, 3.098], [-8.004, 4.002, 4.406], [-8.004, 8.004, 4.406], [-4.002, 4.002, 4.406], [-4.002, 8.004, 4.406], [0.0, 0.0, 4.406], [0.0, 4.002, 4.406], [0.0, 8.004, 4.406], [-9.998, 3.901, 5.743], [-10.042, 7.883, 5.711], [-6.008, 3.981, 5.759], [-5.984, 7.989, 5.729], [2.0, 8.003, 5.648], [-1.978, 4.11, 5.707], [-2.004, 8.128, 5.739], [1.902, 5.959, 7.095], [-1.944, 2.042, 7.1], [-2.056, 6.143, 7.263], [-6.012, 5.995, 7.294], [-9.99, 5.874, 7.306], [-5.815, 9.924, 7.377], [-2.107, 10.066, 7.454], [-8.078, 9.596, 8.481], [-3.863, 2.293, 8.645], [0.009, 6.349, 8.732], [-0.08, 1.717, 8.786], [-4.013, 6.386, 8.841], [-8.006, 5.648, 8.862], [-4.001, 10.008, 9.277], [-8.181, 11.551, 9.62], [-3.766, 4.332, 9.81], [-8.214, 7.698, 9.859], [0.249, 8.376, 9.926], [-8.028, 4.034, 10.729], [-3.992, 7.997, 10.745], [0.25, 5.46, 10.867], [-0.346, 2.296, 11.059], [-10.135, 7.734, 11.236], [2.084, 7.471, 11.269], [-1.94, 4.217, 11.287], [-1.482, 8.826, 11.376], [-6.587, 8.254, 11.386], [-5.403, 4.019, 11.393], [-6.722, 11.544, 11.399], [2.025, 5.642, 12.976], [0.433, 8.059, 13.025], [-3.774, 5.015, 13.03], [-0.514, 0.334, 13.04], [-8.288, 7.356, 13.076], [-6.714, 4.789, 13.092], [-6.922, 9.914, 13.1], [-9.572, 4.541, 13.104], [-5.122, 2.396, 13.111], [-2.062, 2.728, 13.139], [-5.324, 7.551, 13.147], [-2.478, 7.797, 13.147], [-4.023, 10.164, 13.172], [-0.877, 5.342, 13.167], [0.856, 2.975, 13.247], [-8.481, 10.625, 14.129], [-5.276, 5.8, 14.15], [0.585, 6.37, 14.156], [-2.082, 1.002, 14.156], [-8.192, 5.606, 14.172], [-3.666, 3.4, 14.171], [-2.368, 6.07, 14.197], [-6.62, 3.14, 14.206], [-5.517, 10.891, 14.225], [-11.098, 5.274, 14.232], [-0.717, 3.686, 14.264], [-9.78, 7.994, 14.274], [-3.945, 8.507, 14.282], [-6.863, 8.228, 14.276], [-1.026, 8.736, 14.283], [2.024, 7.337, 15.245], [-3.575, 1.719, 15.28], [-6.774, 6.512, 15.282], [-8.399, 8.978, 15.289], [-5.183, 4.133, 15.292], [-0.915, 7.051, 15.3], [-7.059, 11.605, 15.3], [-3.865, 6.748, 15.306], [-0.654, 1.953, 15.318], [0.696, 4.701, 15.32], [-8.114, 3.891, 15.324], [-9.677, 6.257, 15.321], [-2.281, 4.388, 15.324], [-5.463, 9.21, 15.342], [-2.521, 9.474, 15.344], [-4.045, 10.187, 17.48], [-6.71, 4.843, 17.465], [-9.652, 4.57, 17.468], [-0.587, 0.286, 17.455], [-5.379, 7.494, 17.472], [-8.301, 7.248, 17.463], [0.761, 2.97, 17.464], [-2.183, 2.69, 17.464], [-5.1, 2.444, 17.465], [-6.99, 9.918, 17.472], [2.095, 5.659, 17.46], [-0.847, 5.372, 17.468], [-3.791, 5.095, 17.466], [0.498, 8.034, 17.45], [-2.45, 7.757, 17.469], [-2.518, 9.462, 19.622], [-5.189, 4.124, 19.626], [-8.122, 3.862, 19.626], [-7.056, 11.598, 19.626], [-3.855, 6.793, 19.624], [-6.789, 6.528, 19.625], [-9.721, 6.263, 19.62], [-0.651, 1.99, 19.618], [-3.587, 1.721, 19.622], [-5.454, 9.197, 19.625], [-8.389, 8.931, 19.625], [0.683, 4.66, 19.62], [-2.253, 4.39, 19.621], [2.014, 7.328, 19.624], [-0.919, 7.06, 19.622], [-6.607, 3.149, 20.729], [-5.272, 5.818, 20.727], [-8.206, 5.553, 20.728], [-11.14, 5.286, 20.725], [-3.938, 8.487, 20.726], [-6.872, 8.221, 20.727], [-9.807, 7.952, 20.726], [-0.736, 3.682, 20.723], [-3.672, 3.415, 20.725], [-5.538, 10.889, 20.729], [-8.474, 10.621, 20.728], [0.597, 6.349, 20.726], [-2.337, 6.082, 20.725], [-2.07, 1.016, 20.725], [-1.004, 8.751, 20.726], [-4.02, 10.177, 21.831], [-6.687, 4.841, 21.828], [-9.621, 4.574, 21.829], [-0.551, 0.305, 21.826], [-5.354, 7.508, 21.828], [-8.287, 7.242, 21.827], [0.781, 2.972, 21.824], [-2.154, 2.704, 21.825], [-5.088, 2.438, 21.827], [-6.954, 9.91, 21.83], [2.116, 5.639, 21.827], [-0.821, 5.37, 21.827], [-3.754, 5.105, 21.827], [0.516, 8.039, 21.824], [-2.421, 7.772, 21.826], [-2.49, 9.461, 23.977], [-5.166, 4.135, 23.989], [-8.084, 3.879, 23.987], [-7.034, 11.606, 23.984], [-3.839, 6.792, 23.99], [-6.756, 6.532, 23.992], [-9.692, 6.273, 23.979], [-0.631, 1.99, 23.982], [-3.562, 1.72, 23.979], [-5.43, 9.189, 23.987], [-8.36, 8.93, 23.983], [0.709, 4.66, 23.978], [-2.25, 4.393, 23.983], [2.042, 7.328, 23.981], [-0.894, 7.066, 23.977]]}, "structure_relaxed_in_r2scan": {"lattice_angstrom": [[4.002, 8.004, 0.0], [-12.006, 4.002, 0.0], [4.71, -4.123, 41.245]], "species": ["V", "V", "V", "V", "V", "V", "V", "V", "V", "V", "V", "V", "V", "V", "V", "C", "C", "C", "C", "C", "C", "C", "C", "C", "C", "C", "C", "C", "C", "C", "V", "V", "V", "V", "V", "V", "V", "V", "V", "V", "V", "V", "V", "V", "V", "P", "P", "P", "P", "P", "P", "P", "In", "In", "In", "In", "In", "In", "In", "P", "P", "P", "P", "P", "P", "P", "Ga", "Ga", "Ga", "Ga", "Ga", "Ga", "Ga", "P", "P", "P", "P", "P", "P", "P", "In", "In", "In", "In", "In", "In", "In", "P", "P", "P", "P", "P", "P", "P", "Ga", "Ga", "Ga", "Ga", "Ga", "Ga", "Ga", "P", "P", "P", "P", "P", "P", "P", "In", "In", "In", "In", "In", "In", "In", "P", "P", "P", "P", "P", "P", "P", "Ga", "Ga", "Ga", "Ga", "Ga", "Ga", "Ga", "P", "P", "P", "P", "P", "P", "P", "In", "In", "In", "In", "In", "In", "In", "P", "P", "P", "P", "P", "P", "P", "Ga", "Ga", "Ga", "Ga", "Ga", "Ga", "Ga", "Al", "P", "P", "P", "P", "P", "P", "P", "V", "V", "V", "V", "V", "V", "V", "V", "V", "V", "V", "V", "V", "V", "V", "C", "C", "C", "C", "C", "C", "C", "C", "C", "C", "C", "C", "C", "C", "C", "V", "V", "V", "V", "V", "V", "V", "V", "V", "V", "V", "V", "V", "V", "V", "Al", "Al", "Al", "Al", "Al", "Al", "Al", "Al", "Al", "Al", "Al", "Al", "Al", "Al", "Al", "V", "V", "V", "V", "V", "V", "V", "V", "V", "V", "V", "V", "V", "V", "V", "C", "C", "C", "C", "C", "C", "C", "C", "C", "C", "C", "C", "C", "C", "C", "V", "V", "V", "V", "V", "V", "V", "V", "V", "V", "V", "V", "V", "V", "V", "Al", "Al", "Al", "Al", "Al", "Al", "Al", "Al", "Al", "Al", "Al", "Al", "Al", "Al", "Al"], "cartesian_positions_angstrom": [[-5.539, 9.498, -15.193], [-2.346, 4.712, -15.173], [-0.685, 2.296, -15.177], [-2.586, 9.758, -15.166], [-11.137, 3.876, -15.163], [-9.778, 6.567, -15.147], [-3.648, 2.025, -15.16], [-8.183, 4.137, -15.165], [-6.884, 6.821, -15.141], [-5.272, 4.429, -15.151], [-3.922, 7.077, -15.157], [-0.97, 7.344, -15.138], [-8.498, 9.228, -15.112], [1.943, 7.604, -15.124], [0.628, 4.981, -15.102], [-2.227, 3.03, -14.139], [-5.459, 7.812, -14.13], [-5.193, 2.743, -14.092], [-9.708, 4.849, -14.073], [-2.516, 8.046, -14.066], [0.74, 3.267, -14.052], [-7.056, 10.193, -14.067], [-4.11, 10.437, -14.077], [-0.646, 0.611, -14.056], [-6.779, 5.135, -14.04], [-8.388, 7.544, -13.992], [-3.856, 5.404, -14.024], [-0.898, 5.672, -14.01], [0.43, 8.365, -14.03], [2.024, 5.926, -13.971], [-0.826, 3.943, -13.046], [-6.929, 8.522, -13.012], [-1.15, 9.052, -13.015], [-4.067, 8.746, -13.016], [-3.773, 3.717, -12.971], [-11.222, 5.549, -12.999], [-2.158, 1.386, -13.008], [-5.622, 11.187, -12.99], [-8.319, 5.784, -12.989], [-8.555, 10.986, -12.923], [-6.699, 3.449, -12.928], [-2.384, 6.372, -12.954], [-5.374, 6.14, -12.943], [-9.901, 8.203, -12.89], [0.536, 6.759, -12.867], [-8.247, 4.149, -11.291], [-5.206, 4.331, -11.26], [-1.153, 7.519, -11.258], [-11.157, 3.898, -11.255], [-2.147, 3.972, -11.195], [1.94, 7.836, -11.224], [-5.462, 8.121, -11.196], [-10.015, 6.415, -10.417], [-2.133, 9.948, -10.32], [1.968, 5.428, -10.206], [-5.974, 6.157, -9.651], [-2.041, 1.889, -9.646], [-2.016, 5.885, -9.519], [-6.091, 10.108, -9.664], [-8.162, 6.086, -8.435], [-4.205, 1.965, -8.395], [0.149, 2.021, -8.424], [-3.914, 10.044, -8.387], [-8.194, 9.946, -8.339], [0.159, 5.89, -8.303], [-4.023, 6.041, -8.089], [-8.014, 4.066, -7.1], [-8.034, 7.994, -7.012], [-4.042, 3.916, -6.979], [-3.974, 8.106, -6.942], [-0.002, 0.002, -7.095], [0.015, 3.932, -7.0], [0.023, 7.969, -7.07], [-10.006, 3.993, -5.754], [-10.008, 7.989, -5.673], [-6.05, 4.01, -5.712], [-6.016, 8.019, -5.707], [2.015, 8.021, -5.737], [-2.008, 3.98, -5.712], [-1.954, 8.006, -5.699], [-6.003, 10.005, -4.164], [-10.005, 6.003, -4.164], [-6.003, 2.001, -4.164], [-6.003, 6.003, -4.164], [2.001, 6.003, -4.164], [-2.001, 2.001, -4.164], [-2.001, 6.003, -4.164], [-4.002, 10.005, -2.616], [-8.004, 6.003, -2.616], [-4.002, 2.001, -2.616], [-4.002, 6.003, -2.616], [-8.004, 10.005, -2.616], [0.0, 2.001, -2.616], [0.0, 6.003, -2.616], [-8.004, 4.002, -1.308], [-8.004, 8.004, -1.308], [-4.002, 4.002, -1.308], [-4.002, 8.004, -1.308], [0.0, 0.0, -1.308], [0.0, 4.002, -1.308], [0.0, 8.004, -1.308], [-10.005, 4.002, 0.0], [-10.005, 8.004, 0.0], [-6.003, 4.002, 0.0], [-6.003, 8.004, 0.0], [2.001, 8.004, 0.0], [-2.001, 4.002, 0.0], [-2.001, 8.004, 0.0], [-6.003, 10.005, 1.549], [-10.005, 6.003, 1.549], [-6.003, 2.001, 1.549], [-6.003, 6.003, 1.549], [2.001, 6.003, 1.549], [-2.001, 2.001, 1.549], [-2.001, 6.003, 1.549], [-4.002, 10.005, 3.098], [-8.004, 6.003, 3.098], [-4.002, 2.001, 3.098], [-4.002, 6.003, 3.098], [-8.004, 10.005, 3.098], [0.0, 2.001, 3.098], [0.0, 6.003, 3.098], [-8.004, 4.002, 4.406], [-8.004, 8.004, 4.406], [-4.002, 4.002, 4.406], [-4.002, 8.004, 4.406], [0.0, 0.0, 4.406], [0.0, 4.002, 4.406], [0.0, 8.004, 4.406], [-9.998, 3.911, 5.743], [-10.038, 7.897, 5.705], [-6.01, 3.987, 5.757], [-5.982, 8.014, 5.73], [2.0, 8.015, 5.65], [-1.978, 4.127, 5.705], [-2.007, 8.128, 5.745], [1.898, 5.97, 7.095], [-1.928, 2.058, 7.095], [-2.054, 6.149, 7.287], [-5.996, 6.012, 7.281], [-9.982, 5.888, 7.298], [-5.798, 9.945, 7.4], [-2.128, 10.07, 7.465], [-8.075, 9.634, 8.473], [-3.866, 2.308, 8.617], [0.023, 6.33, 8.757], [-0.065, 1.733, 8.778], [-4.018, 6.39, 8.856], [-7.995, 5.689, 8.838], [-4.002, 10.046, 9.317], [-8.173, 11.578, 9.641], [-3.786, 4.324, 9.805], [-8.213, 7.734, 9.83], [0.256, 8.392, 9.882], [-8.048, 4.152, 10.752], [-3.994, 7.993, 10.786], [0.282, 5.491, 10.919], [-0.337, 2.372, 11.044], [-10.089, 7.747, 11.276], [2.094, 7.545, 11.278], [-1.972, 4.219, 11.311], [-1.404, 8.754, 11.405], [-6.646, 8.218, 11.424], [-5.403, 4.013, 11.409], [-6.686, 11.535, 11.413], [2.008, 5.636, 13.001], [0.429, 8.05, 13.054], [-3.779, 4.995, 13.055], [-0.497, 0.297, 13.056], [-8.302, 7.318, 13.087], [-6.719, 4.778, 13.114], [-6.902, 9.897, 13.144], [-9.557, 4.538, 13.133], [-5.116, 2.373, 13.148], [-2.088, 2.71, 13.176], [-5.325, 7.555, 13.161], [-2.49, 7.788, 13.166], [-4.035, 10.137, 13.218], [-0.874, 5.317, 13.183], [0.853, 2.972, 13.261], [-8.481, 10.601, 14.135], [-5.284, 5.796, 14.159], [0.572, 6.352, 14.181], [-2.071, 0.99, 14.176], [-8.194, 5.578, 14.195], [-3.671, 3.383, 14.201], [-2.362, 6.058, 14.205], [-6.63, 3.116, 14.233], [-5.513, 10.88, 14.264], [-11.101, 5.266, 14.24], [-0.726, 3.67, 14.279], [-9.785, 7.986, 14.285], [-3.948, 8.503, 14.31], [-6.871, 8.215, 14.287], [-1.031, 8.717, 14.303], [2.019, 7.32, 15.261], [-3.581, 1.702, 15.302], [-6.789, 6.501, 15.304], [-8.401, 8.963, 15.299], [-5.187, 4.118, 15.3], [-0.924, 7.028, 15.32], [-7.063, 11.589, 15.318], [-3.878, 6.737, 15.301], [-0.652, 1.94, 15.322], [0.688, 4.684, 15.337], [-8.115, 3.882, 15.35], [-9.685, 6.25, 15.34], [-2.285, 4.372, 15.342], [-5.472, 9.189, 15.371], [-2.526, 9.456, 15.38], [-4.063, 10.179, 17.484], [-6.722, 4.829, 17.475], [-9.67, 4.557, 17.478], [-0.604, 0.268, 17.462], [-5.391, 7.48, 17.472], [-8.315, 7.242, 17.466], [0.742, 2.958, 17.466], [-2.195, 2.675, 17.464], [-5.111, 2.432, 17.474], [-7.009, 9.901, 17.478], [2.079, 5.643, 17.464], [-0.864, 5.357, 17.472], [-3.809, 5.081, 17.474], [0.48, 8.017, 17.457], [-2.47, 7.735, 17.472], [-2.524, 9.452, 19.606], [-5.192, 4.117, 19.615], [-8.126, 3.854, 19.614], [-7.06, 11.591, 19.614], [-3.86, 6.784, 19.613], [-6.792, 6.522, 19.613], [-9.723, 6.256, 19.608], [-0.654, 1.981, 19.604], [-3.59, 1.714, 19.609], [-5.458, 9.189, 19.609], [-8.394, 8.924, 19.614], [0.679, 4.653, 19.607], [-2.257, 4.382, 19.608], [2.012, 7.319, 19.613], [-0.922, 7.052, 19.611], [-6.606, 3.14, 20.711], [-5.272, 5.809, 20.711], [-8.205, 5.545, 20.712], [-11.138, 5.277, 20.708], [-3.938, 8.479, 20.708], [-6.872, 8.214, 20.71], [-9.806, 7.946, 20.709], [-0.735, 3.674, 20.705], [-3.671, 3.408, 20.708], [-5.539, 10.881, 20.711], [-8.473, 10.614, 20.713], [0.596, 6.341, 20.712], [-2.338, 6.073, 20.71], [-2.07, 1.008, 20.707], [-1.004, 8.744, 20.708], [-4.018, 10.17, 21.81], [-6.684, 4.834, 21.81], [-9.62, 4.569, 21.811], [-0.551, 0.3, 21.807], [-5.353, 7.501, 21.807], [-8.285, 7.236, 21.809], [0.786, 2.966, 21.803], [-2.151, 2.698, 21.804], [-5.084, 2.431, 21.807], [-6.952, 9.904, 21.812], [2.119, 5.634, 21.811], [-0.82, 5.362, 21.812], [-3.754, 5.098, 21.81], [0.517, 8.034, 21.807], [-2.42, 7.767, 21.806], [-2.465, 9.464, 23.937], [-5.156, 4.132, 23.959], [-8.069, 3.876, 23.951], [-7.017, 11.603, 23.941], [-3.821, 6.788, 23.952], [-6.739, 6.525, 23.954], [-9.68, 6.279, 23.943], [-0.614, 2.002, 23.943], [-3.54, 1.727, 23.942], [-5.406, 9.188, 23.947], [-8.342, 8.925, 23.946], [0.718, 4.656, 23.942], [-2.242, 4.389, 23.951], [2.057, 7.329, 23.941], [-0.882, 7.067, 23.936]]}}], "notes_on_the_results": {"notes": ["in cell 1 the two interfaces together are rich in the semiconductor's anions, as the search could choose among a face's endings and add atoms; a real contact with fewer to draw on could have another barrier", "the search could add or remove atoms at the chemical potentials given, as if from a reservoir, and the interface energy includes what that gained; had the two crystals been their only source, with pure elements left over or the alloy's proportions shifted, the same cells would give 1.45 J/m², or less if those elements reacted in turn", "along (001) this ordered alloy is a stack of pure planes, and the search tried only three of each face's four endings, so which parent compound's layer meets the contact, and a surplus of up to a plane, may come from that limit or from only a slight preference"]}, "run_times": ["structure search with the learned potential PET-MAD, 3 runs (267 to 315 atoms): 957 to 1,843 s each on 16 vCPUs (AMD EPYC, Intel Xeon).", "r²SCAN relaxation in our DFT code (285 atoms): 352 s on 60 vCPUs (Intel Xeon).", "r²SCAN single point in our DFT code (285 atoms): 614 s on 60 vCPUs (AMD EPYC)."]}